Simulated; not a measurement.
{"formula": "ScHf4P5", "space_group": "R-3m", "property": "optical response and colour of a metal", "method": {"name": "r²SCAN", "program": "dft", "known_error": "In our tests on 21 metals, its reflectance near 633 nm missed the measured one by 4 percentage points in the median, but by 19 to 28 in copper, TiN and AuAl₂, and in an earlier test by 38 in VN."}, "notes": ["The spectrum is that of independent particles, without local fields or spin–orbit coupling. The free electrons' damping isn't calculated, but taken as 0.1 eV. The transitions between bands are smeared by 0.1 eV, and their lifetimes, which would smooth peaks and dips, are left out.", "A reflectance is a flat surface's at normal incidence, and the colour is that of its mirror reflection in daylight. They and ε are means over polarisations. The film is free-standing and has that mean ε, and the sunlight is AM1.5G. The sphere is far smaller than the wavelength, and a value for a range is a mean over photon energy. The dip is the lowest clear local minimum from 390 to 750 nm, and its place is only rough.", "The lowest plasmon is taken as the first energy at which ε₁ rises through zero with an ε₂ under 2, or under 5 if that zero is sharp. The strongest peak of energy loss can lie far higher. Over 8 eV ε₁ often grazes zero, so the plasmon can be many eV wide, and another zero could have counted. Its energy hasn't been tested against measurement."], "values": {"unscreened_plasma_energy_of_free_electrons_eV": 5.02, "least_unscreened_plasma_energy_over_polarisations_eV": 4.09, "polarisation_of_plasmon_and_onset": "across c", "lowest_plasmon_eV": 19.28, "interband_onset_eV": null, "reflectance_percent": {"450 nm": 36, "550 nm": 36, "633 nm": 38, "650 nm": 39}, "permittivity_at_633_nm": {"ε1": 0.32, "ε2": 8.0}, "dip_in_reflectance": {"wavelength_nm": 510, "reflectance_percent": 35}, "interband_ε2": {"0.5 eV": 95, "0.75 eV": 32, "1 eV": 16, "1.25 eV": 10, "1.5 eV": 7.5, "2 eV": 7.8, "3 eV": 9.9, "5 eV": 10}, "colour_CIELAB": {"L*": 66, "a*": 2, "b*": 0, "C*": 2}, "sunlight_absorbed_by_an_opaque_piece_percent": 43, "daylight_through_a_10_nm_film_percent": 45, "width_of_hyperbolic_range_eV": 0.0, "absorption_of_a_small_sphere_in_water_um2_per_um3": {"400 to 700 nm": 19, "700 to 1350 nm": 9.8}, "mean_interband_ε2_from_800_to_2500_nm": 26}, "structure": {"cell": {"a": 3.706, "c": 45.366}, "sites": [["Sc", "3a", 0, 0, 0], ["Hf", "6c", 0, 0, 0.2007], ["Hf", "6c", 0, 0, 0.4011], ["P", "3b", 0, 0, 0.5], ["P", "6c", 0, 0, 0.1004], ["P", "6c", 0, 0, 0.2993]], "relaxed_in": "r²SCAN", "starting_structure": "a calculated one from the Alexandria database"}, "ground_state": {"method": "r²SCAN", "program": "dft", "energy_above_hull_meV_per_atom": 47, "magnetic_order": "none"}, "notes_on_the_results": {"notes": ["The free electrons' plasma energy is 5.02 eV (5.4 across c and 4.1 along c). The plasmon is given for light polarised across c, where the crystal conducts best. That polarisation's ε₁ first rises through zero at 1.93 eV, but with an ε₂ of 7.6 that is too damped to count as a plasmon. The lowest zero that is sharp, or has little loss, is the plasmon at 19.28 eV.", "Up to 8 eV, the mean ε₂ of the transitions between bands has a local peak of 11 at 4.3 eV. For light polarised across c, the ε₂ of the transitions between bands is already over 1 at 0.3 eV, the lowest energy that is looked at, so no onset is given. A clear window, in which it stays under 1 just above the plasmon, is looked for only where the plasmon lies under 5 eV.", "At 633 nm, depending on the polarisation, it reflects 36% across c and 40% along c, a contrast of 3 points by the unrounded values.", "Between 0.5 and 5 eV, a small sphere of it in water absorbs with its most prominent peak at 1.78 eV, where its cross-section for each volume is 24 μm² per μm³ and ε is −2.3 + 7.5i for the polarisation that absorbs most. By 5 eV that cross-section has risen further, to 43. The sphere's plasmon needs ε₁ near −3.5 and a small ε₂.", "From 5.91 eV to 6.02 eV, ε₁ is negative for one polarisation and positive for another. But to count as hyperbolic it has to be larger in size than ε₂ in both, and no such range is 0.05 eV wide. Within that stretch it comes nearest at 5.97 eV, where ε is 0.24 + 10i across c and −0.25 + 10i along c."]}, "run_times": {"this_property": ["r²SCAN single point with independent-particle optics (10 atoms, 361 k-points, 149 bands, k·p interpolation between the k-points): 99 s on 4 vCPUs (AMD EPYC)."]}}